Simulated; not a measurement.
{"fragment": "F2", "formula": "F2", "face": "Al₃Ti(110)", "about": "Part of a network of reactions for the thermal atomic layer deposition of Al3Ti on itself. The slab was cut from the crystal at rev-vdW-DF2's lattice (a = 3.833, c = 8.610 Å), and is 8.1 Å thick, with its lowest 57% of atoms held and Al outermost. In rev-vdW-DF2 it had the lowest surface energy of 23 endings of 9 low-index faces that aren't polar, each in its smallest cell, at chemical potentials midway between those of the film's equilibria with its two neighbouring solids. In rev-vdW-DF2's tests of this slab with Cl, CO and an adatom, a finer k-mesh than the energies' moved an energy of adsorption by up to 0.03 eV (1.9%), a wider cell (where the site was the same) by 0.007 eV (0.5%), and more held layers by 0.07 eV (4.5%), where the percentages are of those energies' mean size.", "method": "Plane-wave PAW DFT. rev-vdW-DF2 made the structures and vibrations, from starts that learned potentials proposed, and r²SCAN+rVV10, optB88-vdW and RPBE are single points on those structures. optB88-vdW is close kin to rev-vdW-DF2, so their agreement shows little, and RPBE has no dispersion, so it binds large fragments too weakly. A star marks what is adsorbed. Each fragment is alone in its cell on a clean face, where a film that grows is crowded and rough. Energies are electronic, with no zero-point energy unless they say so. The slab is Al66Ti18, with its lowest 48 atoms held, in a cell of 1.40 nm² by 25 Å, with a dipole correction. Its k-mesh is 2×2 shifted for structures and 3×3 shifted for energies, which are extrapolated from a Gaussian smearing of 0.2 eV. Each energy had a search for lower electronic states. rev-vdW-DF2's also tested for a magnet, and the other methods have spin only where it found one. Free molecules and solids were relaxed in rev-vdW-DF2 too, in cells and meshes of their own, and each method has one cutoff for them and the slab. Atoms count as bonded within 1.22 times the sum of their covalent radii plus 0.1 Å, and hollows of different stacking aren't told apart. Wavenumbers are with the slab held still, so by the reduced mass the stretch of a bond to one of its atoms is too low, by up to about half where that atom is much the lighter.", "search": "The learned potential PET-MAD relaxed 40 starts, which were made by docking it at random sites. Another learned potential relaxed 48 more starts. DFT relaxed 2 of the proposed structures.", "known_errors": ["Against 9 binding energies of H, O and small molecules on Ru, Rh and Ir, derived from measurements, the mean absolute error was 0.33 eV (29% of the mean size) in rev-vdW-DF2, 0.49 (43%) in r²SCAN+rVV10, 0.33 (29%) in optB88-vdW and 0.29 (25%) in RPBE. In rev-vdW-DF2, all of them were too strong. RPBE's error is mostly that of NH₃ and two alkanes, which it binds too weakly or not at all. In rev-vdW-DF2, 7 differences between them of over 0.2 eV (0.61 on average) were 25% off, and 100% had the right sign. So rev-vdW-DF2 missed our pass mark (0.2 eV and 25%, with differences under 50% off and 85% right in sign). Trends between faces are barely tested. No measured case had a halogen, a precursor or a large ligand, or was on Mo or a compound.", "A random 75 early fragments were searched again, about three times as hard and from another seed. In rev-vdW-DF2 that found a state over 0.1 eV lower (3% of a mean formation energy) in 6 of them, by at most 0.8 eV. The larger ones among them had had about 50 to 65 starts on PET-MAD, where later ones have 112."], "first_starts_that_became_something_else_on_PET-MAD": {"2 F*": 40}, "outcome": "No minimum was found in which it stays whole. In rev-vdW-DF2 the lowest of its starts relaxed to 2 F*.", "run_times": ["a search for a fragment's poses with the learned potential PET-MAD (86 atoms): 175 s on 16 vCPUs (AMD EPYC).", "relaxations with a learned potential, and not DFT (86 atoms): 10 s on one shared H100.", "rev-vdW-DF2 relaxation of a slab, 3 runs (84 to 86 atoms): 22 to 332 s each on 16 vCPUs (AMD EPYC, Intel Xeon).", "rev-vdW-DF2 single point on a slab, with a search for lower electronic states, 2 runs (84 atoms): 16 to 228 s each on 16 vCPUs (AMD EPYC).", "r²SCAN+rVV10 single point on a slab, with a search for lower electronic states (84 atoms): 87 s on 16 vCPUs (AMD EPYC).", "optB88-vdW single point on a slab, with a search for lower electronic states (84 atoms): 23 s on 16 vCPUs (AMD EPYC).", "RPBE single point on a slab, with a search for lower electronic states (84 atoms): 21 s on 16 vCPUs (AMD EPYC)."]}